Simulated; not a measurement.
{"formula": "BaZn2Si2O7", "space_group": "Cmcm", "property": "band gap under pressure", "method": {"name": "r²SCAN, from cells of slightly less and more volume with the shape and atoms relaxed, at 0 K", "program": "dft", "known_error": "In our tests of r²SCAN on nine mostly stiff crystals without moments, the gap's dE/d ln V was on average 1.0 eV from the measured one and its dE/dP 7 meV per GPa, though a soft crystal's error per GPa can be many times that."}, "notes": ["The remaining notes are on the crystal's structure and ground state.", "The gap in r²SCAN is typically 20 to 30% too narrow, by our tests."], "structure": {"cell": {"a": 12.96, "b": 7.838, "c": 6.625}, "sites": [["Ba", "4c", 0, 0.2335, 0.25], ["Zn", "8e", 0.2747, 0, 0], ["Si", "8g", 0.1187, 0.7962, 0.25], ["O", "4c", 0, 0.881, 0.25], ["O", "8g", 0.1929, 0.9663, 0.25], ["O", "16h", 0.1317, 0.3104, 0.5445]], "relaxed_in": "r²SCAN", "starting_structure": "a calculated one from the Materials Project"}, "values": {"gap_slope_with_pressure_meV_per_GPa": 24.4, "gap_slope_with_log_volume_eV": -2.19, "least_direct_gap_slope_with_log_volume_eV": -2.85, "hydrostatic_bulk_modulus_GPa": 89.8}, "ground_state": {"method": "r²SCAN", "program": "dft", "energy_above_hull_meV_per_atom": 0, "band_gap_eV": 4.02, "magnetic_order": "none"}, "notes_on_the_results": {"notes": ["With 2% less and more volume (steps of 0.02 in ln V), and the shape and atoms relaxed, the pressure changes by +1.80 and −1.79 GPa, which is a bulk modulus of 89.8 GPa. Each 1% of volume changes a by 0.08%, b by 0.82% and c by 0.10%.", "The r²SCAN gap changes by +42 meV when squeezed and by −46 meV when stretched, so dE/d ln V is −2.19 eV and dE/dP is 24.4 meV per GPa.", "The least direct gap changes by +54 meV when squeezed and by −60 meV when stretched, so its dE/d ln V is −2.85 eV and its dE/dP is 31.7 meV per GPa.", "The remaining notes are on the crystal's structure and ground state.", "The crystal's relaxation began in space group Cmc2_1 with 24 atoms in the primitive cell, and ended within 0.03 Å of the higher symmetry of space group Cmcm."]}, "run_times": {"this_property": ["r²SCAN relaxation in a fixed cell, 8 runs (24 atoms, 120 k-points): from 15 s (4 steps) to 22 s (5 steps) on 16 vCPUs, summing to 2.5 min.", "r²SCAN single point with band energies, 3 runs (24 atoms, 36 k-points, bands at 40 k-points): 8 to 11 s each on 16 vCPUs (AMD EPYC), summing to 27 s.", "Together these used 48 vCPU-minutes."]}}